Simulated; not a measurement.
{"formula": "Fe2PtCu", "space_group": "Pmmn", "property": "electric field gradients and quadrupole couplings", "method": {"name": "r²SCAN", "program": "dft", "known_error": "These runs use the DFT code's usual PAW data, as the ground state did."}, "notes": ["The gradients are for atoms at rest. Vzz is the tensor's principal value of largest size. A coupling is the size of eQVzz/h, for the isotope's tabulated quadrupole moment Q (Stone, IAEA, INDC(NDS)-0833, 2021).", "Spin–orbit coupling is left out, which can move the gradients at and beside Pt. In our tests it moved some heavy elements' by next to nothing, and Bi's in Bi₂Se₃ by over half.", "We haven't compared a gradient at Pt with measurement, so the known error doesn't cover it.", "The gradients are those of the magnetic state, whose order, uneven filling of the orbitals or slight distortion can give a site a gradient or an asymmetry that the structure's symmetry forbids. Where it makes a site's atoms differ, the largest is given. An NQR line leaves out the hyperfine field of that order, which would split it.", "The remaining notes are on the crystal's structure and ground state.", "r²SCAN puts the magnetic metals Cr, Fe and Co too low in energy beside many of their compounds, so one that has been made can seem unstable, most of all where that element is among its competing phases.", "r²SCAN can give a metal moments that are too large, or that the real one lacks, and can choose the wrong order."], "caution": "Some of these results are doubtful; see the notes after them.", "structure": {"origin_choice": 2, "cell": {"a": 4.299, "b": 5.154, "c": 4.64}, "sites": [["Fe", "4e", 0.25, 0.5112, 0.1617], ["Pt", "2a", 0.25, 0.25, 0.6613], ["Cu", "2b", 0.25, 0.75, 0.6694]], "relaxed_in": "r²SCAN", "starting_structure": "a calculated one from the Alexandria database"}, "values": {"sites": {"Fe": {"Vzz_1e21_V_per_m2": 2.36, "asymmetry": 0.1}, "Pt": {"Vzz_1e21_V_per_m2": 5.44, "asymmetry": 0.08, "Vzz_axis": "along b (towards a neighbouring Cu)"}, "Cu": {"Vzz_1e21_V_per_m2": -0.29, "asymmetry": 0.1, "isotope": "63Cu", "quadrupole_coupling_size_MHz": 1.54, "highest_NQR_line_MHz": 0.774}}}, "ground_state": {"method": "r²SCAN", "program": "dft", "energy_above_hull_meV_per_atom": 73, "magnetic_order": "ferromagnetic"}, "notes_on_the_results": {"notes": ["By Löwdin's projections in the DFT code, Pt's d orbitals hold 9.11 electrons, and dxy + dx²−y² − (dxz + dyz)/2 − dz² is 0.00, with z along the axis of Vzz. These counts move charge from anions to cations, so they compare only between sites with like neighbours, and to about 0.03 electron. A positive imbalance makes Vzz more positive, but uneven p orbitals, which aren't counted, often outweigh it.", "The gradient at Pt is what is left of large parts that cancel.", "At Fe and Cu, a coarser mesh of k-points may change the gradient by up to a quarter, or by 0.04 × 10²¹ V/m² where it is small."]}, "run_times": {"this_property": ["r²SCAN single point with electric field gradients (8 atoms, 3,840 k-points, spin-polarised): 2.7 min on 16 vCPUs (Intel Xeon).", "r²SCAN single point with electric field gradients on a coarser k-mesh as a check (8 atoms, 1,760 k-points, spin-polarised): 2.5 min on 16 vCPUs (Intel Xeon).", "r²SCAN single point (8 atoms, 864 k-points, spin-polarised): 26 s on 16 vCPUs (AMD EPYC).", "Together these used 90 vCPU-minutes."]}}